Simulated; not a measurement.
{"material": "amorphous Sn₄₉In₂₉Zn₂₂ oxide", "family": "amorphous oxide semiconductors", "design": {"base": "Sn", "second": "Zn", "second_percent": 22, "third": "In", "third_percent": 29, "fourth": null, "fourth_percent": 0}, "nominal_atomic_percent": {"In": 11.01, "O": 62.05, "Sn": 18.6, "Zn": 8.35}, "method": "One cell of this glass, which learned potentials quenched from the melt and DFT then relaxed. One cell's values scatter about the glass's. Springs kept the hot anions from pairing. So fast a quench leaves more disorder than a real glass has, and the composition may really crystallise or unmix. VASP then calculated the cells in r²SCAN+rVV10 at one k-point, without spin. A cell counts as relaxed if no force is over 0.15 eV/Å. A learned potential proposes how the ions follow a strain or a field, and directions in which it slides are pinned. That can leave one cell's modulus a fifth too high. The moduli are Voigt's averages, an upper bound. Neighbours are counted within 1.32 times the cation's usual distance to its three nearest anions, and their means are over the cations. The mean bond length averages each kind of bond's median. The formation energy is from the elements' crystals and molecules, whose runs had their own cutoff and k-meshes, with no correction. The electrons' responses are plain r²SCAN's. ε∞ is from our DFT code, by perturbation theory on a 3×3×3 mesh, with the cells as VASP had relaxed them. The ions' part of κ is VASP's, with Born charges from a finite field at one k-point. The spectrum is VASP's, of independent electrons on a 3×3×3 mesh, with the empty bands raised by HSE06's shift. Tauc's line is fitted where α is 30,000 to 200,000 per cm, and no gap is given where it ends well below the cells' lowest transitions. The index is at 633 nm, from our DFT code's ε∞, with that spectrum's dispersion.", "check_against_measurements": {"summary": "Against measurements on dense films and bulk glasses of oxides and oxynitrides, this method's mean error, and its root-mean-square error in a change, were: density 1% low and 5% (45 cases); Young's modulus 18% low and 21% (29 cases); index 1% high and 3% (34 cases); dielectric constant κ 3% low and 37% (76 cases); Tauc gap 13% low and 23% (31 cases, and 1 with no value). Over amorphous materials of all sorts, they were 1% high and 2% for 50 bond lengths, and 1% high and 13% for 53 coordination numbers. No formation energy or thermal conductivity was compared. Those cases had ε∞ from VASP's finite field at one k-point, so the index and κ with our DFT code's ε∞ haven't been compared with measurements.", "properties": {"density": {"bar": "met", "least_change_taken_as_resolved": "12%"}, "Young's modulus": {"bar": "missed, with an error in a change of 21% (23% among films), against a bar of 11% and 64% for predicting no change", "least_change_taken_as_resolved": "26%"}, "refractive index": {"bar": "missed, with an error in a change of 4.1% among films, against a bar of 3.5% and 19% for predicting no change", "least_change_taken_as_resolved": "7%"}, "dielectric constant κ": {"bar": "missed, with an error in a change of 37% (45% among films), against a bar of 15% and 90% for predicting no change", "least_change_taken_as_resolved": "57%"}, "mean bond length": {"bar": "missed, with an error in a change of 2.7% among films, against a bar of 2% and 22% for predicting no change", "least_change_taken_as_resolved": "4%"}, "mean coordination number": {"bar": "missed, with an error in a change of 13% (15% among films), against a bar of 10% and 69% for predicting no change", "least_change_taken_as_resolved": "17%"}}}, "atoms_in_the_cell": {"In": 12, "O": 64, "Sn": 19, "Zn": 8}, "density_g_per_cm3": 6.387, "youngs_modulus_gpa": 97.124, "mean_coordination": 5.359, "mean_bond_length_angstrom": 2.072, "formation_energy_ev_per_atom": -1.722, "static_dielectric_constant": 15.598, "refractive_index": 2.142, "bulk_modulus_gpa": 104.076, "shear_modulus_gpa": 36.12, "electronic_dielectric_constant": 4.312, "hse06_gap_between_levels_at_gamma_ev": 2.159, "failures": [], "structure_from_the_learned_potential": {"cubic_cell_side_angstrom": 11.053, "positions_angstrom": {"In": [[10.068, 3.276, 8.326], [8.052, 4.022, 2.786], [6.159, 9.343, 5.134], [7.78, 7.975, 8.616], [6.033, 5.528, 10.635], [9.235, 9.86, 5.993], [3.194, 7.346, 4.685], [1.732, 9.088, 7.323], [8.144, 0.524, 2.91], [8.082, 5.203, 6.263], [6.745, 10.773, 8.938], [4.305, 10.985, 2.054]], "O": [[10.896, 8.645, 6.288], [2.436, 9.146, 5.4], [8.566, 9.955, 7.985], [6.056, 1.141, 2.19], [1.359, 5.974, 5.556], [3.871, 1.37, 0.375], [1.286, 10.745, 10.999], [7.729, 5.909, 3.906], [8.829, 6.888, 7.211], [5.414, 7.095, 9.212], [3.555, 3.95, 1.313], [0.785, 3.377, 4.13], [1.516, 5.029, 2.355], [6.068, 5.556, 6.306], [4.853, 10.133, 9.513], [11.022, 9.113, 1.446], [0.975, 10.914, 8.004], [10.926, 6.491, 10.82], [3.658, 9.612, 0.686], [7.104, 1.218, 10.42], [5.283, 7.532, 4.298], [9.543, 0.859, 6.284], [8.108, 8.482, 4.93], [9.729, 3.741, 10.561], [0.342, 2.74, 6.824], [9.846, 1.457, 9.273], [8.296, 3.395, 7.245], [3.491, 1.713, 3.505], [7.449, 0.053, 4.872], [7.391, 9.201, 10.33], [8.77, 2.726, 4.488], [3.512, 0.403, 6.582], [6.252, 8.8, 7.152], [10.622, 7.327, 3.616], [3.481, 6.902, 6.754], [3.188, 3.008, 6.584], [8.686, 7.337, 1.249], [8.169, 9.52, 2.372], [1.014, 2.134, 1.612], [5.226, 3.606, 10.242], [7.494, 4.72, 0.851], [7.901, 6.17, 9.721], [2.911, 4.859, 8.659], [0.987, 7.369, 8.285], [10.934, 5.125, 8.183], [5.949, 4.096, 3.052], [3.7, 5.087, 4.607], [2.782, 1.721, 9.099], [8.527, 2.259, 1.793], [9.98, 5.291, 5.428], [10.285, 0.501, 3.432], [4.664, 10.339, 4.019], [9.946, 4.844, 2.191], [1.239, 0.835, 5.34], [6.011, 2.66, 5.39], [1.983, 10.485, 2.868], [2.356, 7.096, 10.818], [2.547, 9.154, 9.359], [4.804, 6.77, 0.743], [10.213, 9.069, 9.928], [2.545, 7.473, 2.79], [6.41, 1.074, 7.459], [9.621, 0.171, 0.733], [1.404, 4.01, 10.564]], "Sn": [[2.934, 4.962, 6.575], [3.265, 3.282, 10.399], [0.16, 5.361, 3.828], [10.786, 6.668, 6.787], [8.658, 7.637, 3.247], [1.872, 1.512, 7.224], [2.869, 10.976, 4.69], [4.296, 8.219, 10.428], [2.356, 3.195, 2.756], [8.869, 1.892, 10.936], [5.667, 5.569, 4.33], [7.69, 1.792, 6.082], [9.131, 5.659, 0.162], [1.281, 5.75, 9.521], [0.419, 0.197, 1.757], [3.121, 11.018, 10.137], [10.655, 1.937, 4.94], [0.947, 8.62, 10.7], [8.963, 9.26, 0.51]], "Zn": [[0.171, 3.829, 1.006], [5.791, 2.137, 0.438], [4.815, 1.88, 6.702], [10.245, 10.712, 8.749], [3.077, 6.103, 1.509], [5.284, 7.143, 7.271], [5.392, 2.327, 3.635], [1.029, 8.532, 2.973]]}}, "structure_relaxed_by_dft": {"cubic_cell_side_angstrom": 11.043, "positions_angstrom": {"In": [[10.058, 3.277, 8.327], [8.038, 4.011, 2.781], [6.145, 9.333, 5.126], [7.755, 7.972, 8.616], [6.033, 5.517, 10.614], [9.213, 9.847, 5.99], [3.18, 7.34, 4.661], [1.73, 9.08, 7.307], [8.133, 0.514, 2.917], [8.056, 5.199, 6.253], [6.746, 10.782, 8.944], [4.289, 10.978, 2.048]], "O": [[10.876, 8.641, 6.282], [2.406, 9.135, 5.372], [8.547, 9.944, 7.981], [6.054, 1.115, 2.187], [1.345, 5.976, 5.541], [3.864, 1.372, 0.373], [1.292, 10.743, 10.988], [7.704, 5.9, 3.892], [8.805, 6.88, 7.213], [5.421, 7.088, 9.189], [3.56, 3.961, 1.323], [0.784, 3.387, 4.149], [1.503, 5.033, 2.354], [6.033, 5.521, 6.289], [4.856, 10.133, 9.496], [11.02, 9.11, 1.445], [0.985, 10.904, 8.007], [10.931, 6.481, 10.813], [3.661, 9.598, 0.682], [7.107, 1.243, 10.41], [5.269, 7.502, 4.281], [9.534, 0.859, 6.284], [8.087, 8.473, 4.921], [9.736, 3.74, 10.561], [0.345, 2.742, 6.828], [9.832, 1.452, 9.264], [8.281, 3.4, 7.255], [3.498, 1.706, 3.521], [7.428, 0.064, 4.873], [7.38, 9.206, 10.346], [8.765, 2.735, 4.494], [3.511, 0.391, 6.578], [6.235, 8.792, 7.139], [10.601, 7.331, 3.617], [3.474, 6.882, 6.717], [3.181, 3.0, 6.568], [8.689, 7.325, 1.246], [8.169, 9.509, 2.372], [1.057, 2.148, 1.646], [5.216, 3.604, 10.223], [7.485, 4.7, 0.842], [7.904, 6.174, 9.72], [2.908, 4.864, 8.627], [0.99, 7.364, 8.272], [10.929, 5.122, 8.171], [5.93, 4.069, 3.03], [3.66, 5.026, 4.558], [2.783, 1.721, 9.087], [8.523, 2.245, 1.806], [9.956, 5.29, 5.424], [10.283, 0.502, 3.43], [4.649, 10.302, 4.008], [9.929, 4.838, 2.194], [1.238, 0.832, 5.339], [6.015, 2.682, 5.389], [1.993, 10.485, 2.858], [2.37, 7.086, 10.804], [2.551, 9.14, 9.34], [4.82, 6.77, 0.737], [10.212, 9.051, 9.913], [2.54, 7.48, 2.769], [6.406, 1.088, 7.464], [9.628, 0.175, 0.726], [1.408, 3.993, 10.537]], "Sn": [[2.901, 4.95, 6.553], [3.264, 3.263, 10.413], [0.143, 5.363, 3.821], [10.759, 6.666, 6.787], [8.64, 7.627, 3.243], [1.873, 1.51, 7.218], [2.867, 10.966, 4.685], [4.3, 8.211, 10.411], [2.392, 3.236, 2.814], [8.876, 1.896, 10.936], [5.64, 5.533, 4.312], [7.685, 1.799, 6.087], [9.132, 5.648, 0.168], [1.288, 5.744, 9.506], [0.434, 0.215, 1.754], [3.119, 11.005, 10.113], [10.647, 1.935, 4.938], [0.953, 8.608, 10.697], [8.97, 9.25, 0.512]], "Zn": [[0.201, 3.833, 1.019], [5.796, 2.147, 0.452], [4.812, 1.888, 6.707], [10.237, 10.701, 8.734], [3.079, 6.103, 1.505], [5.274, 7.125, 7.246], [5.407, 2.296, 3.641], [1.027, 8.547, 2.999]]}}, "run_times": ["r²SCAN response to a field in our DFT code, 4 runs (97 to 103 atoms): 28 to 45 s each on one H100."]}